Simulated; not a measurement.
{"material": "Pmc2₁ AlGaN₂(010) [wurtzite (10-10)] on R-3c GaF₃(01-12)", "family": "junctions of semiconductors and insulators", "design": {"substrate": "GaF3", "film": "AlGaN2", "fit": 1}, "method": "One abrupt interface between two stoichiometric slabs in vacuum, at 0 K, with the film strained to the substrate. Indices are on the axes of each space group's standard setting. Each crystal was relaxed beforehand in r²SCAN+rVV10 in VASP. The learned potential PET-MAD ranked its faces and endings, and with D3 chose the arrangement, and but for magnetic metals and some other magnets set the film's thinning and inner displacements and each slab's far face, which DFT holds as they are. r²SCAN+rVV10 in our DFT code (PAW, 480 eV, dipole correction) relaxed up to 6 Å on each side of the interface, and the same atoms of each slab alone, for up to three pairs of endings. The values are those of the pair with the highest work of separation less the cost of its two cuts, which is the potential's less what the bare slabs gain in DFT. Band edges are those of the unstrained bulk crystals in HSE06, plus any spin–orbit shift from r²SCAN in VASP, lined up by the atoms' potentials in each slab's middle, and followed to the interface along any field there.", "check_against_measurements": {"summary": "The valence offsets were compared with published measurements on 103 pairs, whatever face was measured, and the conduction offsets on 40, many of them derived from measured gaps. They were 0.91 and 0.93 eV off (root mean square). Half of the valence offsets were within 0.38 eV, but 19 missed by over 1 eV, and the worst by 3.9 eV. Sorted afterwards, those with a face that is said to be made neutral by a partly filled plane, or with a warning of a field, did no better than predicting no change, and those with a gap of over 6 eV were about 1.2 eV off. The work and the dipole are unchecked. About a fifth of the library was added after this comparison: most of its magnets, ordered alloys and semimetals, every crystal of over 24 atoms, and those with Pr, Nd or a noble gas.", "properties": {"valence offset": {"bar": "missed, with a mean error in a change of 0.92 eV, against a bar of 0.35 and 1.76 for predicting no change", "least_change_taken_as_resolved": "0.95 eV"}, "conduction offset": {"bar": "missed, with a mean error in a change of 0.70 eV, against a bar of 0.35 and 1.42 for predicting no change", "least_change_taken_as_resolved": "0.95 eV"}}}, "known_limit": "Our DFT code often warns that a k-mesh, which is shifted off Γ, lacks the crystal's symmetry. For 107 bulk crystals with that warning, the HSE06 gaps were within 0.1 eV of VASP's. Its effect on the slabs is untested.", "warnings": ["Under this face, AlGaN₂'s ordered cell has planes with unlike shares of Ga and Al, where a random alloy's are alike. So its bare levels and the values belong to this ordering and ending, and needn't be the alloy's.", "AlGaN₂ is a small ordered cell, which stands for a crystal whose mixed atoms are usually disordered. Its gap and band edges may differ from a random one's by a few tenths of an eV.", "Nothing tests how far the two crystals would react in time, or whether this interface could be grown. Other faces, endings or oxygen contents can give very different values."], "caution": "Some of these results are doubtful; see the notes after them.", "substrate": {"formula": "GaF3", "space_group": "R-3c", "lattice_lengths_A": [4.829, 4.829, 13.186], "face": "(01-12)", "cells_in_the_ending": 1, "outer_planes_before_relaxing": "F, F₂ at 1.3 Å, Ga₂ at 1.8 Å, F₂ at 2.2 Å (the cut goes through a plane of F₂, and leaves it partly filled, with F)", "on_the_relaxed_bare_face": "each element's outermost atom lies at a depth of 0.0 Å for F and 1.6 Å for Ga", "hse06_gap_eV": 7.76, "r2scan_rvv10_gap_without_spin_orbit_coupling_eV": 6.19, "spin_orbit_coupling_included": true, "bare_ionisation_energy_eV": 13.36, "bare_electron_affinity_eV": 5.6}, "film": {"formula": "AlGaN2", "space_group": "Pmc2_1", "lattice_lengths_A": [3.141, 5.435, 5.088], "face": "(010)", "cells_in_the_ending": 1, "outer_planes_before_relaxing": "GaN, AlN at 0.9 Å, AlN at 2.7 Å", "on_the_relaxed_bare_face": "each element's outermost atom lies at a depth of 0.0 Å for N, 0.2 Å for Ga and 0.7 Å for Al", "note": "The lattice lengths are the unstrained crystal's, and the bare levels the strained film's.", "hse06_gap_eV": 4.39, "r2scan_rvv10_gap_without_spin_orbit_coupling_eV": 3.55, "spin_orbit_coupling_included": true, "bare_ionisation_energy_eV": 6.86, "bare_electron_affinity_eV": 2.48}, "fit": "3 cells of AlGaN₂(010) on 2 of GaF₃(01-12), with [001] along [01-1-1], in 50.3 Å² and 192 atoms; the film is strained by +2.5% and +2.3% in the plane and −1.4% along its normal", "values": {"valence_offset_eV": 3.73, "conduction_offset_eV": 0.36, "work_of_separation_J_per_m2": 1.04, "shortest_distance_across_A": 1.9, "interface_dipole_eV": -2.77, "alignment": "staggered (type II), with the lower conduction edge in GaF₃ and the higher valence edge in AlGaN₂"}, "standard_errors": {}, "definitions": {"valence_offset_eV": "The film's valence edge less the substrate's.", "conduction_offset_eV": "The film's conduction edge less the substrate's.", "work_of_separation_J_per_m2": "The energy to part the interface into two relaxed slabs, with the film still strained.", "shortest_distance_across_A": "The shortest distance between an atom of the substrate and one of the film.", "interface_dipole_eV": "How far joining raises the film's levels against the substrate's, from where a common vacuum level puts them."}, "search": ["the learned potential PET-MAD, with D3's dispersion, relaxed 32 placings, and has a work of separation of 1.04 J/m² for this one", "GaF₃ ends, before relaxing and in one cell of its face, in F, F₂ at 1.3 Å, Ga₂ at 1.8 Å, F₂ at 2.2 Å (the cut goes through a plane of F₂, and leaves it partly filled, with F)", "AlGaN₂ ends, before relaxing and in one cell of its face, in GaN, AlN at 0.9 Å, AlN at 2.7 Å", "AlGaN₂'s indices are on its ordered cell's axes, and its (010) is the (10-10) face of its parent wurtzite"], "other_endings": [], "bonding": "shortest distance across 1.90 Å (Ga–F, the film's atom first); contacts within 1.17 times their covalent radii and 0.7 Å of both atoms' shortest: Ga–F 4.0 per nm² at 1.90–1.91 Å, N–Ga 2.0 per nm² at 1.98 Å", "structure": {"cell_A": [[0.0, 5.205, 0.0], [-9.658, 0.0, 0.0], [0.0, 0.0, 56.0]], "symbols": "F F F Ga Ga F F F F F F Ga Ga F F F F F F Ga Ga F F F F F F Ga Ga F F F F F F Ga Ga F F F F F F Ga Ga F F F F F F Ga Ga F F F F F F Ga Ga F F F F F F Ga Ga F F F F F F Ga Ga F F F F F F Ga Ga F F F F F F Ga Ga F F F Ga N Al N N Al N Ga Ga N Al N N Al N Ga Ga N Al N N Al N Ga Ga N Al N N Al N Ga Ga N Al N N Al N Ga Ga N Al N N Al N Ga Ga N Al N N Al N Ga Ga N Al N N Al N Ga Ga N Al N N Al N Ga Ga N Al N N Al N Ga Ga N Al N N Al N Ga Ga N Al N N Al N Ga", "substrate_atoms": 96, "positions_from_the_learned_potential_A": [[-3.03, 4.51, 6.89], [-0.79, 0.24, 8.17], [-1.34, 2.79, 8.11], [-2.37, 4.38, 8.5], [-4.83, 1.75, 8.84], [-3.86, 3.29, 9.12], [-3.27, 0.81, 9.1], [-0.72, 1.61, 10.52], [-1.8, 4.22, 10.36], [-3.31, 2.46, 11.73], [-3.94, 5.07, 11.72], [-4.82, 1.45, 12.25], [-2.4, 4.06, 12.17], [-1.54, 0.45, 12.69], [-0.88, 3.06, 12.69], [-3.07, 3.87, 13.97], [-4.17, 1.27, 13.97], [-0.88, 4.69, 15.26], [-1.54, 2.08, 15.26], [-2.41, 3.69, 15.74], [-4.83, 1.09, 15.74], [-3.95, 2.69, 16.22], [-3.29, 0.09, 16.22], [-0.66, 0.91, 17.5], [-1.76, 3.51, 17.5], [-3.29, 1.72, 18.79], [-3.95, 4.32, 18.79], [-4.83, 0.72, 19.27], [-2.41, 3.33, 19.27], [-1.54, 4.93, 19.75], [-0.88, 2.33, 19.75], [-3.07, 3.15, 21.04], [-4.17, 0.54, 21.04], [-0.88, 3.96, 22.32], [-1.54, 1.36, 22.32], [-2.42, 2.97, 22.74], [-4.82, 0.36, 22.77], [-3.93, 1.95, 23.31], [-3.32, 4.54, 23.32], [-0.62, 0.19, 24.6], [-1.7, 2.8, 24.5], [-3.34, 1.05, 25.81], [-4.03, 3.53, 25.88], [-4.83, 0.0, 26.32], [-2.44, 2.63, 26.17], [-1.66, 4.18, 26.8], [-1.09, 1.59, 26.88], [-4.01, 5.06, 27.96], [-7.86, 4.51, 6.89], [-5.62, 0.24, 8.17], [-6.17, 2.79, 8.11], [-7.2, 4.38, 8.5], [-0.0, 1.75, 8.84], [-8.69, 3.29, 9.12], [-8.1, 0.81, 9.1], [-5.55, 1.61, 10.52], [-6.63, 4.22, 10.36], [-8.14, 2.46, 11.73], [-8.77, 5.07, 11.72], [-9.65, 1.45, 12.25], [-7.23, 4.06, 12.17], [-6.37, 0.45, 12.69], [-5.71, 3.06, 12.69], [-7.9, 3.87, 13.97], [-9.0, 1.27, 13.97], [-5.71, 4.69, 15.26], [-6.37, 2.08, 15.26], [-7.24, 3.69, 15.74], [0.0, 1.09, 15.74], [-8.78, 2.69, 16.22], [-8.12, 0.09, 16.22], [-5.49, 0.91, 17.5], [-6.59, 3.51, 17.5], [-8.12, 1.72, 18.79], [-8.78, 4.32, 18.79], [0.0, 0.72, 19.27], [-7.24, 3.33, 19.27], [-6.37, 4.93, 19.75], [-5.71, 2.33, 19.75], [-7.9, 3.15, 21.04], [-9.0, 0.54, 21.04], [-5.71, 3.96, 22.32], [-6.37, 1.36, 22.32], [-7.25, 2.96, 22.75], [-9.65, 0.36, 22.76], [-8.75, 1.93, 23.33], [-8.15, 4.54, 23.32], [-5.5, 0.17, 24.59], [-6.58, 2.79, 24.57], [-8.19, 1.1, 26.15], [-8.75, 3.62, 26.05], [-0.1, 0.02, 26.37], [-7.17, 2.65, 26.29], [-6.35, 4.19, 26.94], [-5.76, 1.58, 26.87], [-9.3, 5.05, 28.12], [-6.8, 3.22, 48.93], [-6.8, 5.03, 49.11], [-8.4, 0.43, 48.41], [-8.4, 2.36, 48.33], [-8.41, 4.98, 46.57], [-8.41, 3.07, 46.5], [-6.8, 2.44, 45.72], [-6.8, 0.44, 45.69], [-6.8, 3.06, 43.86], [-6.8, 5.05, 43.82], [-8.41, 0.45, 42.98], [-8.41, 2.37, 42.96], [-8.41, 4.97, 41.22], [-8.41, 3.06, 41.19], [-6.8, 2.45, 40.36], [-6.8, 0.46, 40.32], [-6.8, 3.06, 38.5], [-6.8, 5.05, 38.46], [-8.41, 0.45, 37.62], [-8.41, 2.37, 37.6], [-8.41, 4.97, 35.86], [-8.41, 3.06, 35.83], [-6.8, 2.45, 34.99], [-6.8, 0.46, 34.96], [-6.79, 3.05, 33.12], [-6.79, 5.05, 33.12], [-8.41, 0.46, 32.33], [-8.39, 2.37, 32.27], [-8.38, 4.96, 30.58], [-8.41, 3.04, 30.42], [-6.82, 2.43, 29.64], [-6.81, 0.6, 29.93], [-0.36, 3.22, 48.93], [-0.36, 5.03, 49.11], [-1.97, 0.43, 48.41], [-1.97, 2.36, 48.33], [-1.97, 4.98, 46.57], [-1.97, 3.07, 46.5], [-0.36, 2.44, 45.72], [-0.36, 0.44, 45.69], [-0.36, 3.06, 43.86], [-0.36, 5.05, 43.82], [-1.97, 0.45, 42.98], [-1.97, 2.37, 42.96], [-1.97, 4.97, 41.22], [-1.97, 3.06, 41.19], [-0.36, 2.45, 40.36], [-0.36, 0.46, 40.32], [-0.36, 3.06, 38.5], [-0.36, 5.05, 38.46], [-1.97, 0.45, 37.62], [-1.97, 2.37, 37.6], [-1.97, 4.97, 35.86], [-1.97, 3.06, 35.83], [-0.36, 2.45, 34.99], [-0.36, 0.46, 34.96], [-0.36, 3.04, 33.11], [-0.37, 5.04, 33.11], [-1.97, 0.46, 32.26], [-1.98, 2.38, 32.25], [-1.98, 4.96, 30.46], [-1.97, 3.03, 30.39], [-0.35, 2.41, 29.76], [-0.33, 0.56, 29.81], [-3.58, 3.22, 48.93], [-3.58, 5.03, 49.11], [-5.18, 0.43, 48.41], [-5.19, 2.36, 48.33], [-5.19, 4.98, 46.57], [-5.19, 3.07, 46.5], [-3.58, 2.44, 45.72], [-3.58, 0.44, 45.69], [-3.58, 3.06, 43.86], [-3.58, 5.05, 43.82], [-5.19, 0.45, 42.98], [-5.19, 2.37, 42.96], [-5.19, 4.97, 41.22], [-5.19, 3.06, 41.19], [-3.58, 2.45, 40.36], [-3.58, 0.46, 40.32], [-3.58, 3.06, 38.5], [-3.58, 5.05, 38.46], [-5.19, 0.45, 37.62], [-5.19, 2.37, 37.6], [-5.19, 4.97, 35.86], [-5.19, 3.06, 35.83], [-3.58, 2.45, 34.99], [-3.58, 0.46, 34.96], [-3.58, 3.04, 33.11], [-3.57, 5.04, 33.1], [-5.18, 0.46, 32.3], [-5.19, 2.38, 32.22], [-5.2, 4.96, 30.51], [-5.18, 3.04, 30.36], [-3.57, 2.42, 29.65], [-3.59, 0.57, 29.74]], "relaxed_positions_A": [[-3.03, 4.51, 6.89], [-0.79, 0.24, 8.17], [-1.34, 2.79, 8.11], [-2.37, 4.38, 8.5], [-4.83, 1.75, 8.84], [-3.86, 3.29, 9.12], [-3.27, 0.81, 9.1], [-0.72, 1.61, 10.52], [-1.8, 4.22, 10.36], [-3.31, 2.46, 11.73], [-3.94, 5.07, 11.72], [-4.82, 1.45, 12.25], [-2.4, 4.06, 12.17], [-1.54, 0.45, 12.69], [-0.88, 3.06, 12.69], [-3.07, 3.87, 13.97], [-4.17, 1.27, 13.97], [-0.88, 4.69, 15.26], [-1.54, 2.08, 15.26], [-2.41, 3.69, 15.74], [-4.83, 1.09, 15.74], [-3.95, 2.69, 16.22], [-3.29, 0.09, 16.22], [-0.66, 0.91, 17.5], [-1.76, 3.51, 17.5], [-3.29, 1.72, 18.79], [-3.95, 4.32, 18.79], [-4.83, 0.72, 19.27], [-2.41, 3.33, 19.27], [-1.54, 4.93, 19.75], [-0.88, 2.33, 19.75], [-3.07, 3.15, 21.04], [-4.17, 0.54, 21.04], [-0.88, 3.96, 22.32], [-1.54, 1.36, 22.32], [-2.42, 2.97, 22.75], [-4.86, 0.36, 22.79], [-3.93, 1.94, 23.26], [-3.32, 4.55, 23.29], [-0.53, 0.16, 24.61], [-1.7, 2.78, 24.48], [-3.38, 1.06, 25.71], [-4.03, 3.56, 25.85], [-4.87, 0.02, 26.28], [-2.47, 2.61, 26.14], [-1.62, 4.13, 26.7], [-1.14, 1.53, 26.82], [-3.88, 5.1, 27.86], [-7.86, 4.51, 6.89], [-5.62, 0.24, 8.17], [-6.17, 2.79, 8.11], [-7.2, 4.38, 8.5], [-0.0, 1.75, 8.84], [-8.69, 3.29, 9.12], [-8.1, 0.81, 9.1], [-5.55, 1.61, 10.52], [-6.63, 4.22, 10.36], [-8.14, 2.46, 11.73], [-8.77, 5.07, 11.72], [-9.65, 1.45, 12.25], [-7.23, 4.06, 12.17], [-6.37, 0.45, 12.69], [-5.71, 3.06, 12.69], [-7.9, 3.87, 13.97], [-9.0, 1.27, 13.97], [-5.71, 4.69, 15.26], [-6.37, 2.08, 15.26], [-7.24, 3.69, 15.74], [0.0, 1.09, 15.74], [-8.78, 2.69, 16.22], [-8.12, 0.09, 16.22], [-5.49, 0.91, 17.5], [-6.59, 3.51, 17.5], [-8.12, 1.72, 18.79], [-8.78, 4.32, 18.79], [0.0, 0.72, 19.27], [-7.24, 3.33, 19.27], [-6.37, 4.93, 19.75], [-5.71, 2.33, 19.75], [-7.9, 3.15, 21.04], [-9.0, 0.54, 21.04], [-5.71, 3.96, 22.32], [-6.37, 1.36, 22.32], [-7.23, 2.95, 22.9], [-9.64, 0.36, 22.77], [-8.81, 1.96, 23.28], [-8.14, 4.58, 23.28], [-5.54, 0.16, 24.58], [-6.66, 2.8, 24.61], [-8.17, 1.14, 26.46], [-8.6, 3.62, 26.33], [-0.02, -0.01, 26.36], [-7.25, 2.63, 27.29], [-6.27, 4.27, 27.14], [-5.69, 1.61, 26.92], [-9.5, 5.03, 28.16], [-7.0, 3.31, 48.78], [-7.0, 5.12, 48.96], [-8.61, 0.51, 48.26], [-8.61, 2.44, 48.18], [-8.62, 5.06, 46.42], [-8.61, 3.15, 46.35], [-7.0, 2.53, 45.57], [-7.01, 0.52, 45.54], [-7.01, 3.14, 43.71], [-7.01, 5.14, 43.67], [-8.62, 0.54, 42.83], [-8.62, 2.46, 42.81], [-8.62, 5.06, 41.07], [-8.62, 3.14, 41.04], [-7.01, 2.54, 40.21], [-7.01, 0.54, 40.17], [-7.01, 3.14, 38.35], [-7.01, 5.14, 38.31], [-8.62, 0.54, 37.47], [-8.62, 2.46, 37.45], [-8.62, 5.06, 35.71], [-8.62, 3.14, 35.68], [-7.01, 2.54, 34.84], [-7.01, 0.54, 34.8], [-6.99, 3.14, 32.98], [-6.98, 5.13, 32.97], [-8.6, 0.54, 32.21], [-8.58, 2.45, 32.09], [-8.57, 5.04, 30.47], [-8.68, 3.13, 30.28], [-7.09, 2.49, 29.25], [-7.04, 0.63, 29.73], [-0.57, 3.31, 48.78], [-0.57, 5.12, 48.96], [-2.17, 0.51, 48.26], [-2.18, 2.44, 48.18], [-2.18, 5.06, 46.42], [-2.18, 3.15, 46.35], [-0.57, 2.53, 45.57], [-0.57, 0.52, 45.54], [-0.57, 3.14, 43.71], [-0.57, 5.14, 43.67], [-2.18, 0.54, 42.83], [-2.18, 2.46, 42.81], [-2.18, 5.06, 41.07], [-2.18, 3.14, 41.04], [-0.57, 2.54, 40.21], [-0.57, 0.54, 40.17], [-0.57, 3.14, 38.35], [-0.57, 5.14, 38.31], [-2.18, 0.54, 37.47], [-2.18, 2.46, 37.45], [-2.18, 5.06, 35.71], [-2.18, 3.14, 35.68], [-0.57, 2.54, 34.84], [-0.57, 0.54, 34.8], [-0.57, 3.13, 32.97], [-0.57, 5.13, 32.96], [-2.18, 0.54, 32.13], [-2.19, 2.45, 32.1], [-2.18, 5.04, 30.35], [-2.18, 3.11, 30.25], [-0.57, 2.49, 29.61], [-0.56, 0.66, 29.72], [-3.79, 3.31, 48.78], [-3.79, 5.12, 48.96], [-5.39, 0.51, 48.26], [-5.39, 2.44, 48.18], [-5.4, 5.06, 46.42], [-5.4, 3.15, 46.35], [-3.79, 2.53, 45.57], [-3.79, 0.52, 45.54], [-3.79, 3.14, 43.71], [-3.79, 5.14, 43.67], [-5.4, 0.54, 42.83], [-5.4, 2.46, 42.81], [-5.4, 5.06, 41.07], [-5.4, 3.14, 41.04], [-3.79, 2.54, 40.21], [-3.79, 0.54, 40.17], [-3.79, 3.14, 38.35], [-3.79, 5.14, 38.31], [-5.4, 0.54, 37.47], [-5.4, 2.46, 37.45], [-5.4, 5.06, 35.71], [-5.4, 3.14, 35.68], [-3.79, 2.54, 34.84], [-3.79, 0.54, 34.8], [-3.8, 3.13, 32.96], [-3.8, 5.13, 32.94], [-5.39, 0.54, 32.13], [-5.43, 2.46, 32.0], [-5.42, 5.05, 30.32], [-5.36, 3.13, 30.17], [-3.77, 2.51, 29.48], [-3.76, 0.65, 29.59]], "largest_force_eV_per_A": 0.07}, "notes_on_the_results": {"warnings": ["GaF₃'s bare levels, and so the dipole, are those of its partly filled plane, and may be far from a real surface's. So may the line-up, where the crystals hardly bond.", "The calculated cell of GaF₃ differs in shape from its measured one by over 5%, so the fit and the strains may not be the real crystal's."]}, "run_times": ["structure search with the learned potential PET-MAD and D3 (192 atoms): 443 s on 16 vCPUs (Intel Xeon).", "r²SCAN+rVV10 potentials and edges of a bulk crystal in our DFT code, 2 runs (8 atoms): 5 to 7 s each on 16 vCPUs (AMD EPYC).", "HSE06 band edges of a bulk crystal in our DFT code, 2 runs (8 atoms): 7 to 15 s each on 16 vCPUs (AMD EPYC, Intel Xeon).", "r²SCAN+rVV10 relaxation of a slab in our DFT code, 3 runs (96 to 192 atoms): 45 to 1,254 s each on 16 vCPUs (AMD EPYC).", "r²SCAN+rVV10 single point of a slab in our DFT code, 3 runs (96 to 192 atoms): 31 to 155 s each on 16 vCPUs (AMD EPYC)."]}